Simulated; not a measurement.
{"formula": "CuP3O9", "space_group": "Cc", "property": "surface energy and band edges", "of": {"face": "(1 1 1)", "terminations": ["O, with half a plane of O at 0.17 Å, O at 0.33 Å and O at 1.16 Å beneath it as cut", "O, with half a plane of O at 0.47 Å and O at 1.22 Å beneath it as cut"]}, "method": {"name": "r²SCAN on a slab, with HSE06 for the band edges that are marked so", "program": "dft"}, "notes": ["The cut isn't flat, but goes round some atoms.", "The cut breaks 5.0 Cu–O (1.94 to 1.96 Å) and 1.3 P–O (1.58 Å) bonds per nm², for the two new faces together.", "The slab's two sides differ, so its energy and stress are their means, and any pair of numbers is in the order of the terminations.", "The slab is bare and stoichiometric. A learned potential (PET-OMat) chose its cut and starting positions, from which r²SCAN relaxed it, with its middle held.", "The remaining notes are on the crystal's structure and ground state.", "r²SCAN can choose the wrong magnetic order, or give one to a crystal that really has none."], "caution": "Some of these results are doubtful; see the notes after them.", "structure": {"cell": {"a": 12.91, "b": 6.388, "c": 9.269, "beta": 126.81}, "sites": [["Cu", "4a", 0, 0.2398, 0], ["P", "4a", 0.1345, 0.1022, 0.8203], ["P", "4a", 0.2435, 0.4534, 0.7368], ["P", "4a", 0.3646, 0.086, 0.6791], ["O", "4a", 0.0211, 0.1115, 0.8257], ["O", "4a", 0.1211, 0.038, 0.1813], ["O", "4a", 0.1546, 0.4017, 0.0852], ["O", "4a", 0.1629, 0.3303, 0.7866], ["O", "4a", 0.2659, 0.0539, 0.01], ["O", "4a", 0.2802, 0.2855, 0.6477], ["O", "4a", 0.3584, 0.4602, 0.4103], ["O", "4a", 0.3975, 0.0235, 0.3444], ["O", "4a", 0.4754, 0.1461, 0.6769]], "relaxed_in": "r²SCAN", "starting_structure": "a calculated one from the Alexandria database", "slab": {"atoms": 130, "thickness_A": 19.2, "surface_cell": {"a": 7.2, "b": 11.26, "gamma": 79.0}}}, "values": {"mean_surface_energy_J_per_m2": null, "ionisation_energy_eV": null, "electron_affinity_eV": null}, "ground_state": {"method": "r²SCAN", "program": "dft", "energy_above_hull_meV_per_atom": 20, "magnetic_order": "ferromagnetic", "kind_of_order_is_decided_in_this_method": false}, "notes_on_the_results": {"notes": ["The slab, or the cell that it's set against, may not have kept the crystal's state of spins and orbitals, since the slab has under a quarter of that cell's gap. So its figures are unreliable, and none is given as a value.", "The remaining notes are on the crystal's structure and ground state.", "The magnetic order is undecided, since the lowest states are too close to rank with confidence.", "The gap depends on the order: in r²SCAN and on the same k-points, another state, with opposed spins and no net moment, has a gap that is 0.15 eV wider.", "Without a U, the gap in r²SCAN of a compound with moments on an open d shell can be several times too narrow."], "on_the_method": {"known_error": "None applies, since it gives no value."}}, "run_times": {"this_property": ["The learned potential PET-OMat, first guess at the structure, which DFT may not use (26 atoms): 10 s on 4 vCPUs (Intel Xeon).", "The learned potential PET-OMat, screening and relaxations of candidate slabs, 5 runs: from 2.0 min (at most 96 atoms, 1 face) to 8.7 min (at most 200 atoms, 6 faces) on 16 vCPUs (AMD EPYC), summing to 22 min.", "r²SCAN single point, 35 runs (spin-polarised): from 13 s (26 atoms, 45 k-points) to 22 min (130 atoms, 40 k-points, cell with vacuum) on 16 vCPUs, summing to 2.9 h.", "r²SCAN relaxation in a fixed cell, 15 runs (spin-polarised, cell with vacuum): from 66 s (52 atoms, 6 k-points, 8 steps) to 27 min (130 atoms, 20 k-points, 9 steps) on 16 vCPUs, summing to 90 min.", "HSE06 single point with band energies (26 atoms, 30 k-points, bands at 5 k-points, spin-polarised): 81 s on 16 vCPUs (AMD EPYC).", "r²SCAN single point with band energies, 3 runs (spin-polarised): from 9 s (26 atoms, 30 k-points, bands at 1 k-point) to 42 min (130 atoms, 40 k-points, bands at 17 k-points, cell with vacuum) on 16 vCPUs, summing to 61 min.", "HSE06 single point, 5 runs (spin-polarised, cell with vacuum): from 5.1 min (52 atoms, 9 k-points) to 11 min (78 atoms, 6 k-points) on 16 vCPUs, summing to 35 min.", "Together these used 103 vCPU-hours.", "These runs were for 6 cuts of its faces together."]}}